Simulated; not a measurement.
{"formula": "Ni6AuZnN2", "space_group": "Fm-3m", "property": "magnetic moments under pressure", "method": {"name": "r²SCAN, from cells of slightly less and more volume with the shape and atoms relaxed, at 0 K", "program": "dft", "known_error": "In our tests of r²SCAN on three strongly magnetic metals, the net moment's fall with pressure was within 12% of the measured one in two of them, but three times too small in YFe₂, and in 29 crystals whose d ln m/d ln V was 1 or more, another meta-GGA found no magnetic order in half, and typically differed by a factor of two in the rest."}, "notes": ["The values leave out spin–orbit coupling."], "caution": "The crystal's structure or ground state is in some doubt; see the notes after the results.", "structure": {"cell": {"a": 7.528}, "sites": [["Ni", "24d", 0, 0.25, 0.25], ["Au", "4a", 0, 0, 0], ["Zn", "4b", 0.5, 0.5, 0.5], ["N", "8c", 0.25, 0.25, 0.25]], "relaxed_in": "r²SCAN", "starting_structure": "a calculated one, made by putting other elements into a structure from the Materials Project or the Crystallography Open Database and relaxing it with the learned potential PET-OMat"}, "values": {"log_moment_slope_with_log_volume": 8.81, "hydrostatic_bulk_modulus_GPa": 221}, "ground_state": {"method": "r²SCAN", "program": "dft", "energy_above_hull_meV_per_atom": 4, "magnetic_order": "ferromagnetic", "kind_of_order_is_decided_in_this_method": false}, "notes_on_the_results": {"notes": ["With 2% less and more volume (steps of 0.02 in ln V), and the shape and atoms relaxed, in the same magnetic order, the pressure changes by +4.63 and −4.20 GPa, which is a bulk modulus of 221 GPa.", "The integral of the spin density's size, which is 0.05 μB per atom, changes by −13.72% when squeezed and by +21.53% when stretched, so d ln m/d ln V is 8.81. The net moment changes by −0.062 and +0.098 μB per formula unit.", "The remaining notes are on the crystal's structure and ground state.", "The magnetic order is undecided, since the lowest states are too close to rank with confidence. DFT often gives a metal weak moments that the real one lacks, so this one's may not be real."]}, "run_times": {"this_property": ["r²SCAN relaxation in a fixed cell, 3 runs (10 atoms, 1,024 k-points, spin-polarised, 1 step): 10 to 12 s each on 16 vCPUs (AMD EPYC), summing to 34 s."]}}